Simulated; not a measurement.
{"formula": "NaLiOsBr6", "space_group": "P-31c", "property": "altermagnetism and spin splitting", "method": {"name": "r²SCAN+rVV10", "program": "dft", "known_error": "Its classing of a given order agreed with a second analysis for all 137 antiferromagnets in our tests, so it is as sure as the calculated order and structure."}, "notes": ["These values belong to the calculated collinear order, which may well not be the real one, and another order would have others.", "The values leave out spin–orbit coupling.", "The remaining notes are on the crystal's structure and ground state.", "Without a U, the gap in r²SCAN+rVV10 of a compound with moments on an open d shell can be several times too narrow.", "The magnetic orders were compared without spin–orbit coupling, which is strong on Os, and can change which is lowest.", "r²SCAN+rVV10 can choose the wrong magnetic order, or give one to a crystal that really has none."], "caution": "The crystal's structure or ground state is in some doubt; see the notes after the results.", "structure": {"cell": {"a": 6.665, "c": 12.398}, "sites": [["Na", "2b", 0, 0, 0], ["Li", "2c", "1/3", "2/3", 0.25], ["Os", "2d", "2/3", "1/3", 0.25], ["Br", "12i", 0.0206, 0.3695, 0.6339]], "relaxed_in": "r²SCAN+rVV10", "starting_structure": "a calculated one from the Alexandria database"}, "values": {"is_altermagnet": false, "largest_spin_moment_within_a_sphere_μB": 1.23}, "ground_state": {"method": "r²SCAN+rVV10", "program": "dft", "energy_above_hull_meV_per_atom": 32, "magnetic_order": "antiferromagnetic"}, "notes_on_the_results": {"notes": ["In the calculated order, spins are opposed in 2/3 of the Os–Os pairs at 6.67 Å and in half at 7.30 Å. The real crystal's pattern can be another.", "It isn't an altermagnet, since a translation takes one spin's atoms to the other's, which makes the two spins' bands the same at every k-point. None of the orders that were searched is one.", "The remaining notes are on the crystal's structure and ground state.", "In its magnetic order, a distortion strains the crystal by up to 0.3% and shifts atoms by up to 0.02 Å, which is averaged out in the structure that is given.", "The ground state's band edges weren't searched for again with spin–orbit coupling, so its gap with that may be too wide.", "By the formula's charges, its Os has four 5d electrons, and in an octahedron spin–orbit coupling usually leaves such an ion with no moment (J = 0). So the real crystal may well have no moments on Os, and no order of them. In our tests K₂OsBr₆ and Ba₂YIrO₆ kept their moments even with the coupling, though both are really non-magnetic (Warzanowski et al., doi:10.1103/PhysRevB.108.125120, 2023; and Hammerath et al., arXiv:1707.06027, 2017)."]}}